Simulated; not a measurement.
{"formula": "SrAl2Sn2", "space_group": "P-3m1", "property": "orbital make-up of the electronic states", "method": {"name": "r²SCAN, with Löwdin's projections of the states", "program": "our DFT code", "known_error": "In our tests on 61 crystals, our DFT code and VASP agreed within 0.05 eV on a centre and 1 point on a share nine times in ten, but another choice of orbitals often changes a share by 10 to 60% of itself, and typically moves a centre by 0.1 eV, or by 0.3 for an early metal's d and 0.7 for a metal's p."}, "notes": ["Our DFT code projects the states on free atoms' orbitals, made orthogonal by Löwdin's method, and our own script averages over energy, so counts and shares are approximate.", "A shell's centre is the mean energy of the middle 80% of its filled states, over all its element's atoms, and its marks are the means around their 10% and 90% points. Its count includes its share of the bonds, so a formally empty shell has one too.", "Energies are from the Fermi level, and states are counted down to −17 eV. A shell may have gaps between its marks, so its centre is a mean and needn't be a level. Weight in a distant band can pull a mark far out, and the centre too.", "Densities of states are of both spins, and are converged to about 5%, except beside narrow peaks and in dips. Those at the Fermi level are averaged over about 0.1 eV, so beside a steep edge they take in its tail.", "The rest of the states lies in shells that aren't named, such as most elements' outer s, or in no orbital, as between the atoms. Most metals' empty p shells aren't projected on, so their neighbours' counts and shares take in part of that weight.", "The empty d shell of Sr is projected on for the shares, and not for the counts.", "The d shell of Sr is wide enough to take in part of the neighbours' states, so its weight at the Fermi level can be too high.", "These states are calculated without spin–orbit coupling, which would split Sn 5p."], "structure": {"cell": {"a": 4.532, "c": 7.893}, "sites": [["Sr", "1a", 0, 0, 0], ["Al", "2d", "1/3", "2/3", 0.3749], ["Sn", "2d", "1/3", "2/3", 0.7321]], "relaxed_in": "r²SCAN", "starting_structure": "a calculated one from the Alexandria database"}, "values": {"filled_shells": {"Al 3p": {"electrons_per_atom": 1.9, "centre_eV": -3.96, "lower_mark_eV": -8.6, "upper_mark_eV": -1.4}, "Sn 5s": {"electrons_per_atom": 1.4, "centre_eV": -7.67, "lower_mark_eV": -9.6, "upper_mark_eV": -3.7}, "Sn 5p": {"electrons_per_atom": 3.4, "centre_eV": -2.59, "lower_mark_eV": -5.3, "upper_mark_eV": -0.9}}, "states_at_the_fermi_level_per_eV_per_atom": 0.13, "mean_states_per_eV_per_atom_in_ranges_from_the_fermi_level": {"−1.5 to 0 eV": 0.36, "−0.3 to 0 eV": 0.11, "0 to 0.3 eV": 0.14, "0 to 1.5 eV": 0.34}, "shares_at_the_fermi_level_percent": {"Sn 5p": 36, "Al 3p": 18, "Sr 4d": 15, "Sn 5s": 5, "the rest": 26}, "states_at_the_fermi_level_per_eV_per_atom_of_its_element": {"Sr 4d": 0.1, "Al 3p": 0.059, "Sn 5s": 0.018, "Sn 5p": 0.12}}, "ground_state": {"method": "r²SCAN", "program": "our DFT code", "energy_above_hull_meV_per_atom": 45, "magnetic_order": "none"}, "notes_on_the_results": {"notes": ["Within 1.5 eV of the Fermi level the density of states, per eV and atom and averaged over about 0.1 eV, is highest (0.74) at −1.35 eV. Within 1.5 eV of the Fermi level it is lowest (0.10) at −0.10 eV."]}, "run_times": {"this_property": ["Our DFT code, r²SCAN single point with density of states, 2 runs (5 atoms, 405 k-points, 2,601-point k-mesh for the density of states): 39 s each on 4 vCPUs (Intel Xeon).", "Of these, the runs added for the analysis of the shells (methods run: r²SCAN) used 2.6 vCPU-minutes.", "Of these, the runs added for the analysis of the Fermi level (methods run: r²SCAN) used 2.6 vCPU-minutes.", "A calculation may also rest on runs that weren't added for it."]}}